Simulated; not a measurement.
{"formula": "BiCuOSe", "space_group": "P4/nmm", "property": "the elastic constants, and the bulk, shear and Young's moduli", "method": {"name": "small strains, starting from the crystal as relaxed in r²SCAN", "program": "VASP 6.6.1", "run_in": "r²SCAN", "as_run": ["VASP strained the relaxed crystal, in r²SCAN."], "in_general": "The cell is strained slightly along each independent direction, its atoms are relaxed, and the elastic constants are read from the stresses, in the ground state's own method and magnetic order. The moduli are Hill's means for a dense polycrystal at 0 K. They say how a perfect crystal gives at first, and nothing of when it yields or breaks. Our DFT code, VASP or ABINIT gives the forces and stresses, and our own scripts fit the constants to them. Outside our DFT code they also relax the atoms, and they correct VASP's stress for its cutoff."}, "notes": ["VASP strained the relaxed crystal, in r²SCAN."], "structure": {"origin_choice": 2, "cell": {"a": 3.918, "c": 9.03}, "sites": [["Bi", "2c", 0.25, 0.25, 0.361], ["Cu", "2a", 0.75, 0.25, 0], ["O", "2b", 0.75, 0.25, 0.5], ["Se", "2c", 0.25, 0.25, 0.8279]], "relaxed_in": "r²SCAN", "starting_structure": "a calculated one from the Materials Project"}, "values": {"bulk_modulus_in_GPa": 86, "shear_modulus_in_GPa": 33, "Young's_modulus_in_GPa": 87}, "notes_on_the_results": {"notes": ["Elastic constants in GPa (atoms relaxed under strains of about 1%, x along a and y in the plane of a and b): C₁₁ = 155, C₁₂ = 64.7, C₁₃ = 61.6, C₃₃ = 107, C₄₄ = 25.1, C₆₆ = 43.7.", "A polycrystal, by Hill's mean: bulk modulus 86.4 GPa, shear modulus 32.8 GPa, Young's modulus 87.3 GPa, Poisson's ratio 0.33."]}, "run_times": {"this_calculation": ["The learned potential PET-OMat, finite-difference Hessian to precondition DFT's relaxation, 5 runs (8 atoms): 9 to 10 s each on 4 vCPUs (Intel Xeon), summing to 47 s.", "VASP, r²SCAN relaxation in a fixed cell for the elastic constants, 5 runs (8 atoms, 384 k-points): from 2.3 min (2 steps) to 13 min (4 steps) on 16 vCPUs, summing to 31 min.", "Together these used 8.4 vCPU-hours."]}}